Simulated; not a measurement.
{"formula": "La2Ni12P5", "space_group": "P2_1/m", "property": "electric field gradients and quadrupole couplings", "method": {"name": "r²SCAN", "program": "our DFT code", "known_error": "In our tests on 74 crystals, 83 quadrupole couplings of various elements lay typically 10% from the measured ones, and within 25% four times in five, though small ones can be far off."}, "notes": ["The gradients are for atoms at rest. Vzz is the tensor's principal value of largest size. A coupling is the size of eQVzz/h, for the isotope's tabulated quadrupole moment Q (Stone, IAEA, INDC(NDS)-0833, 2021). A site's number counts its element's sites in the structure's order."], "caution": "Some of these results are doubtful; see the notes after them.", "values": {"sites": {"La1": {"Vzz_1e21_V_per_m2": 2.51, "asymmetry": 0.82, "Vzz_axis": "along b", "isotope": "139La", "quadrupole_coupling_size_MHz": 12.5, "highest_NQR_line_MHz": 2.49}, "La2": {"Vzz_1e21_V_per_m2": 6.26, "asymmetry": 0.49, "Vzz_axis": "along b", "isotope": "139La", "quadrupole_coupling_size_MHz": 31.2, "highest_NQR_line_MHz": 6.52}, "Ni1": {"Vzz_1e21_V_per_m2": 1.54, "asymmetry": 0.84, "isotope": "61Ni", "quadrupole_coupling_size_MHz": 6.02, "highest_NQR_line_MHz": 3.34}, "Ni2": {"Vzz_1e21_V_per_m2": 1.26, "asymmetry": 0.68, "isotope": "61Ni", "quadrupole_coupling_size_MHz": 4.94, "highest_NQR_line_MHz": 2.65}, "Ni3": {"Vzz_1e21_V_per_m2": -2.23, "asymmetry": 0.15, "isotope": "61Ni", "quadrupole_coupling_size_MHz": 8.73, "highest_NQR_line_MHz": 4.38}, "Ni4": {"Vzz_1e21_V_per_m2": -2.08, "asymmetry": 0.69, "isotope": "61Ni", "quadrupole_coupling_size_MHz": 8.17, "highest_NQR_line_MHz": 4.39}, "Ni5": {"Vzz_1e21_V_per_m2": -2.41, "asymmetry": 0.25, "isotope": "61Ni", "quadrupole_coupling_size_MHz": 9.44, "highest_NQR_line_MHz": 4.77}, "Ni6": {"Vzz_1e21_V_per_m2": -2.11, "asymmetry": 0.34, "isotope": "61Ni", "quadrupole_coupling_size_MHz": 8.26, "highest_NQR_line_MHz": 4.21}, "Ni7": {"Vzz_1e21_V_per_m2": -1.7, "asymmetry": 0.99, "isotope": "61Ni", "quadrupole_coupling_size_MHz": 6.67, "highest_NQR_line_MHz": 3.84}, "Ni8": {"Vzz_1e21_V_per_m2": 2.03, "asymmetry": 0.01, "isotope": "61Ni", "quadrupole_coupling_size_MHz": 7.96, "highest_NQR_line_MHz": 3.98}, "Ni9": {"Vzz_1e21_V_per_m2": -1.54, "asymmetry": 0.3, "isotope": "61Ni", "quadrupole_coupling_size_MHz": 6.04, "highest_NQR_line_MHz": 3.07}, "Ni10": {"Vzz_1e21_V_per_m2": 1.36, "asymmetry": 0.78, "isotope": "61Ni", "quadrupole_coupling_size_MHz": 5.32, "highest_NQR_line_MHz": 2.92}, "Ni11": {"Vzz_1e21_V_per_m2": 2.08, "asymmetry": 0.66, "isotope": "61Ni", "quadrupole_coupling_size_MHz": 8.13, "highest_NQR_line_MHz": 4.35}, "Ni12": {"Vzz_1e21_V_per_m2": -1.39, "asymmetry": 0.89, "isotope": "61Ni", "quadrupole_coupling_size_MHz": 5.45, "highest_NQR_line_MHz": 3.06}, "P1": {"Vzz_1e21_V_per_m2": 2.66, "asymmetry": 0.72}, "P2": {"Vzz_1e21_V_per_m2": -1.57, "asymmetry": 0.39}, "P3": {"Vzz_1e21_V_per_m2": -1.36, "asymmetry": 0.58}, "P4": {"Vzz_1e21_V_per_m2": -2.16, "asymmetry": 0.57}, "P5": {"Vzz_1e21_V_per_m2": 1.53, "asymmetry": 0.89}}}, "structure": {"cell": {"a": 10.892, "b": 3.663, "c": 13.077, "beta": 107.88}, "sites": [["La", "2e", 0.2216, 0.25, 0.184], ["La", "2e", 0.2514, 0.25, 0.6874], ["Ni", "2e", 0.2015, 0.25, 0.4174], ["Ni", "2e", 0.2144, 0.25, 0.9396], ["Ni", "2e", 0.4275, 0.25, 0.5131], ["Ni", "2e", 0.4345, 0.25, 0.9492], ["Ni", "2e", 0.5078, 0.25, 0.1589], ["Ni", "2e", 0.5132, 0.25, 0.3504], ["Ni", "2e", 0.6524, 0.25, 0.6342], ["Ni", "2e", 0.6544, 0.25, 0.9378], ["Ni", "2e", 0.9042, 0.25, 0.1942], ["Ni", "2e", 0.9188, 0.25, 0.5097], ["Ni", "2e", 0.9225, 0.25, 0.0099], ["Ni", "2e", 0.9424, 0.25, 0.704], ["P", "2e", 0.0099, 0.25, 0.8795], ["P", "2e", 0.5465, 0.25, 0.7589], ["P", "2e", 0.6884, 0.25, 0.1104], ["P", "2e", 0.7008, 0.25, 0.4859], ["P", "2e", 0.9934, 0.25, 0.3715]], "relaxed_in": "r²SCAN", "starting_structure": "a calculated one from the Materials Project"}, "ground_state": {"method": "r²SCAN", "program": "our DFT code", "energy_above_hull_meV_per_atom": 0, "magnetic_order": "none"}, "notes_on_the_results": {"notes": ["The gradient at Ni1, Ni2, Ni3, Ni4, Ni5, Ni6, Ni7, Ni8, Ni9, Ni10, Ni11 and Ni12 is less sure than the known error says. In our repeats of gradients over 0.3 × 10²¹ V/m² that passed our other checks, our DFT code's and VASP's sizes differed by over a quarter at 17 of 48 sites of Ni and 12 of 44 of Ir, against 4% of all others.", "At Ni1, Ni2, Ni3, Ni4, Ni5, Ni6, Ni7, Ni8, Ni9, Ni10, Ni11, Ni12, P1, P2, P3, P4 and P5, a coarser mesh of k-points may change the gradient by up to a quarter, or by 0.04 × 10²¹ V/m² where it is small.", "Where the asymmetry is near 1, Vzz's sign and axis say little."]}, "run_times": {"this_property": ["Our DFT code, r²SCAN single point with electric field gradients, 2 runs (38 atoms): 74 s (120 k-points) and 2.7 min (200 k-points) on 16 vCPUs (AMD EPYC)."]}}